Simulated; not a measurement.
{"formula": "ZrRhIrAl", "space_group": "F-43m", "property": "Bader charges", "method": {"name": "r²SCAN, with Bader's analysis of the density", "program": "our DFT code", "known_error": "In our tests on over 100 crystals, our DFT code's and VASP's mean charges of an element differed by 0.01 e in the median, and by about 0.3 e at most, in perchlorates, where our DFT code's match a calculation with all the electrons."}, "notes": ["A Bader charge is not an oxidation state: in a salt it's usually smaller, and in an alloy it also counts how the atoms share the space.", "Our own script averages the atoms' charges, and gives any maximum of the density on a bond between two like atoms of a non-metal or metalloid to those atoms.", "Electrons between the atoms, as in an electride, count as an atom's unless the density has a maximum there.", "The values leave out spin–orbit coupling."], "caution": "The crystal's structure or ground state is in some doubt; see the notes after the results.", "values": {"mean_charges_e": {"Zr": 1.77, "Rh": -1.27, "Ir": -2.25, "Al": 1.76}, "mean_basin_volumes_Å3": {"Zr": 11.7, "Rh": 19.7, "Ir": 24.6, "Al": 6.9}}, "structure": {"cell": {"a": 6.317}, "sites": [["Zr", "4a", 0, 0, 0], ["Rh", "4c", 0.25, 0.25, 0.25], ["Ir", "4d", 0.75, 0.75, 0.75], ["Al", "4b", 0.5, 0.5, 0.5]], "relaxed_in": "r²SCAN", "starting_structure": "a calculated one from the Alexandria database"}, "ground_state": {"method": "r²SCAN", "program": "our DFT code", "energy_above_hull_meV_per_atom": 66, "magnetic_order": "ferromagnetic", "kind_of_order_is_decided_in_this_method": false}, "notes_on_the_results": {"notes": ["The remaining notes are on the crystal's structure and ground state.", "The magnetic order is undecided, since the lowest states are too close to rank with confidence. DFT often gives a metal weak moments that the real one lacks, so this one's may not be real."]}, "run_times": {"this_property": ["Our DFT code, r²SCAN single point with Bader charges (4 atoms, 3,456 k-points, spin-polarised): 93 s on 4 vCPUs (Intel Xeon)."]}}